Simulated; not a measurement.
{"formula": "Mg2CdZnS4", "space_group": "I-42m", "property": "point defect", "of": {"defect": "Al on Mg's site"}, "method": {"name": "HSE06 supercell at one k-point, with the atoms held where r²SCAN left them after a search in PBEsol, and corrected for its size", "program": "VASP 6.6.1, with our DFT code for the band gap and the permittivities, and pydefect 0.10.1 for the correction", "known_error": "Twenty donors' levels were 0.13 eV from measured ones on average, but the eight deeper than 0.1 eV were 0.3 off and the worst 1.2."}, "notes": ["Charges from +1 to −1 were calculated, in a supercell of 48 atoms whose images lie 10.6 Å apart. There, at one mean-value k-point, away from Γ, VASP relaxed eleven defect structures with PBEsol, and then, with r²SCAN, the best at each charge that the defect held. A relaxation stops, often at its first step in the second functional, once it is predicted to gain under 4 meV more in the first or 8 meV in the second, and that gain is counted. One that runs out of steps may have up to 50 meV left. The size correction (after Kumagai and Oba) uses a static permittivity of 7.4 to 7.5 by axis.", "Only the nearest neighbours are listed, so longer bonds may be left out.", "The remaining notes are on the crystal's structure and ground state.", "The gap in r²SCAN is typically 20 to 30% too narrow, by our tests."], "caution": "Some of these results are doubtful; see the notes after them.", "values": {"host_band_gap_eV": 3.46, "stable_charges": [1, 0], "transition_levels": [{"charges": "+1/0", "above_valence_band_eV": 3.4, "below_conduction_band_eV": 0.06, "kind": "shallow donor"}]}, "structure": {"cell": {"a": 5.669, "c": 11.184}, "sites": [["Mg", "4d", 0, 0.5, 0.25], ["Cd", "2a", 0, 0, 0], ["Zn", "2b", 0, 0, 0.5], ["S", "8i", 0.2348, 0.2348, 0.3748]], "relaxed_in": "r²SCAN", "starting_structure": "a calculated one from the Alexandria database"}, "ground_state": {"method": "r²SCAN", "program": "our DFT code", "energy_above_hull_meV_per_atom": 22, "magnetic_order": "none"}, "notes_on_the_results": {"notes": ["VASP then ran HSE06 on two of the defect's structures and on the perfect cell, with the atoms held. Those are the states that were stable in r²SCAN or might become so, and the hybrid hasn't tested any other charge. The valence-band top is the perfect cell's highest level, moved by r²SCAN's step from its k-point to the true top, and the gap of 3.5 eV is HSE06's by our DFT code.", "As the Fermi level rises through the gap, the defect's charge goes from +1 to 0. (+1/0) is shallow: no deeper state of its electron was found, and a hydrogen-like model with a calculated band mass of 0.24 free-electron masses binds it by roughly 0.059 eV. No negative state was found to be stable in the gap.", "Counting from the valence-band top, the study from r²SCAN's energies, in the same gap, has (+1/0) shallow, about 0.059 eV from the conduction-band bottom by a hydrogen-like model.", "At a charge of +1, it has 4 S at 2.29 Å, where Mg had 4 S at 2.45 Å.", "In HSE06 some of the charge is in a band at a charge of 0, so that state is left out.", "These further numbers aren't settled. A state at a charge of 0 isn't counted, since some of the charge is in a band. If it is counted, then by HSE06's own states, at +1 and 0, (+1/0) lies 0.40 eV inside the conduction band. The energy of so spread an electron depends on the cell. At its one k-point, the perfect crystal's lowest empty level lies 0.84 eV above the conduction-band bottom, and the electron gains up to 0.12 eV by exchange with itself.", "A shallow level's depth isn't the hybrid's own, since the model takes its mass and permittivity from the study in r²SCAN. HSE06 often makes so wide a gap too narrow, by a few tenths of an eV or, in the widest, by over 2 eV, so levels may lie further from one edge or both than is given, and one just inside the true gap may be missed."]}, "run_times": {"this_property": ["Our DFT code, r²SCAN single point (8 atoms, 75 k-points): 8 s on 4 vCPUs (AMD EPYC).", "Our DFT code, HSE06 single point (8 atoms, 75 k-points): 28 s on 16 vCPUs (AMD EPYC).", "Our DFT code, r²SCAN single point with band energies (8 atoms, 5×5×5 k-mesh, bands at 4 k-points): 10 s on 4 vCPUs (AMD EPYC).", "Our DFT code, r²SCAN DFPT Γ-point phonons, permittivity and Born charges with their ground state (8 atoms, 75 k-points, further k-points of its own for the field's response): 15 s on 16 vCPUs (AMD EPYC).", "pydefect, finite-size charge corrections, 11 runs: 2 to 4 s each on 4 vCPUs, summing to 25 s.", "Its runs, timed or not, include those on the perfect crystal, and the semilocal search for the defect's structures."]}}